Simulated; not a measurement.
{"material": "Ca2Pd3Sb4", "space_group": "I4/mmm (139)", "method": "Plane-wave PAW DFT in our DFT code, on a perfect, fully ordered crystal, which may really be disordered, or stable only at another pressure or temperature. The main method, r²SCAN, relaxed it at 0 K within its space group, and searched its primitive cell for a lower electronic or magnetic state. Its Fermi surface is in r²SCAN, PBEsol, LAK (the meta-GGA of Lebeda, Aschebrock and Kümmel), HSE06 and r²SCAN with spin–orbit coupling, all from that structure and any moments, with no further search. Spin–orbit coupling is left out unless it's named. The interpolated bands were cut into sheets at a row of energies, for a thermal mean at 295 K, and Chambers's formula was summed over the electrons' semiclassical orbits on them, without magnetic breakdown. Except in any section on phonons, the scattering isn't calculated. Every state is assumed to have either the same mean free path λ or the same relaxation time, whose size then cancels from the weak-field Hall coefficient. In r²SCAN, PBEsol, LAK, HSE06 and r²SCAN with spin–orbit coupling the sheets are the program's coarser ones, since the run with the usual ones failed. The Hall tensors for assumed scattering in r²SCAN, PBEsol, LAK, HSE06 and r²SCAN with spin–orbit coupling, at 295 K, and any bands' parts of them, come instead from further runs, in which our own code summed the weak-field limit of Chambers's formula over the sheets' triangles, with no orbits. Those sheets were cut at the usual accuracy. In PBEsol, LAK and HSE06 that sum took a denser row of energies, since its terms change sharply with energy.", "definitions": "The Hall tensor R is that of E = (R B) × J, and is negative for electrons. Its mean is a third of its trace. The Hall density is 1/|eR|, from that mean, and counts the carriers only for a single round pocket. ρλ is the resistivity times an equal path, and its mean is that of the mean conductivity. The Hall mobility is the size of the mean R over the mean resistivity, so in an anisotropic metal it mixes directions. It's left out where the anisotropy is extreme, or puts it above the mobility for every choice of axes. The ballistic conductance is per area of the named plane. x lies along a, y in the plane of a and b, and z at right angles to both.", "tests": "Our tests, as shares of a Hall tensor's largest component (or of 0.5e-10 m³/C, if that is more), for assumed scattering: in the main method, finer meshes and sheets moved about 4,000 metals' tensors at 0 K by a median 0.3%, about one in 100 by over 10%, and the worst by 56%. Our own sum over the triangles stands in for the orbits where the usual sheets failed, where ρλ differs over tenfold between directions, or where the tensors at 0 and 295 K lie very far apart. In PBEsol, VASP with BoltzTraP2 repeated 131 cells of up to 8 atoms within a median 2.5% for equal paths and 5% for equal times, though a tenth were over about 20% off, and the worst 73%. The finer settings moved the mean transverse magnetoresistance at 100 T nm by a median 0.3% of itself and up to 20%, where it's over 0.001%. HSE06's k-mesh is twice as coarse as the others', and neither it nor the phonons' meshes were tested.", "lab_check": "Our Hall coefficients missed their lab check, which was fixed beforehand for equal paths. In 15 nonmagnetic compounds at room temperature, two of them silicides and none an aluminide, the main method's differed from the measured ones by a median 59%, with one sign wrong, and 5 of 14 elements' signs were wrong too. For equal times the compounds' differed by 57%, with no sign wrong. With the phonons' own scattering they differed by 39%, with no sign wrong, in the 14 that gave a value. Most of the measurements are of films or were read off figures, and three doubtful ones were left out. Other studies of three of our worst misses, which we looked for only afterwards, differ from those used by up to tenfold and lie nearer to ours, so these figures may overstate our errors up to twofold.", "doubts": ["Some of these results are doubtful; see the notes after them."], "with_the_phonons'_scattering": "Its phonons weren't calculated, so its stability is unchecked too.", "Hall_coefficient_at_295_K_for_assumed_scattering_1e-10_m3_C": {"r²SCAN": {"equal_mean_free_paths": {"field along a": 2.19, "field along c": 0.077, "mean": 1.49}, "equal_relaxation_times": {"field along a": 1.96, "field along c": -3.23, "mean": 0.228}}, "PBEsol": {"equal_mean_free_paths": {"field along a": 1.67, "field along c": 0.726, "mean": 1.36}, "equal_relaxation_times": {"field along a": 2.47, "field along c": -2.7, "mean": 0.744}}, "LAK": {"equal_mean_free_paths": {"field along a": 0.953, "field along c": -0.425, "mean": 0.494}, "equal_relaxation_times": {"field along a": 1.23, "field along c": -3.58, "mean": -0.375}}, "HSE06": {"equal_mean_free_paths": {"field along a": 0.308, "field along c": 0.529, "mean": 0.382}, "equal_relaxation_times": {"field along a": 1.16, "field along c": -3.08, "mean": -0.256}}, "r²SCAN with spin–orbit coupling": {"equal_mean_free_paths": {"field along a": 2.17, "field along c": 0.644, "mean": 1.67}, "equal_relaxation_times": {"field along a": 0.901, "field along c": -3.23, "mean": -0.476}}}, "its_mean_for_equal_paths": {"sign": "All 5 methods with a value have it positive, though they share that assumption.", "range_across_methods_1e-10_m3_C": 1.29, "as_percent_of_their_mean_size": 120.0, "equal_times_give_the_opposite_sign_in": ["LAK", "HSE06", "r²SCAN with spin–orbit coupling"]}, "from_that_mean": {"r²SCAN": {"sign": "as of holes", "Hall_density_1e22_per_cm3": 4.19, "Hall_density_per_atom": 0.986, "Hall_mobility_for_each_nm_of_path_cm2_V_s": 0.744}, "PBEsol": {"sign": "as of holes", "Hall_density_1e22_per_cm3": 4.6, "Hall_density_per_atom": 1.08, "Hall_mobility_for_each_nm_of_path_cm2_V_s": 0.69}}, "by_band_in_r²SCAN_for_equal_paths": {"about": "The bands near the Fermi level, upwards in energy, but for those with next to no part. Two that a screw axis sticks together on a face of the zone count as one.", "bands": [{"percent_of_the_conductivity": 8.9, "part_of_the_mean_Hall_coefficient_1e-10_m3_C": -0.272}, {"percent_of_the_conductivity": 10.1, "part_of_the_mean_Hall_coefficient_1e-10_m3_C": 0.258}, {"percent_of_the_conductivity": 21.8, "part_of_the_mean_Hall_coefficient_1e-10_m3_C": 3.35}, {"percent_of_the_conductivity": 22.2, "part_of_the_mean_Hall_coefficient_1e-10_m3_C": -0.198}, {"percent_of_the_conductivity": 14.6, "part_of_the_mean_Hall_coefficient_1e-10_m3_C": -1.01}, {"percent_of_the_conductivity": 11.4, "part_of_the_mean_Hall_coefficient_1e-10_m3_C": -0.233}, {"percent_of_the_conductivity": 8.8, "part_of_the_mean_Hall_coefficient_1e-10_m3_C": -0.215}, {"percent_of_the_conductivity": 2.1, "part_of_the_mean_Hall_coefficient_1e-10_m3_C": -0.193}]}, "magnetoresistance": {"about": "The rise of the resistivity in a field, in % and to no finer than 0.001, for equal paths. It depends only on the field times the path. A mean is over fields and currents along x, y and z. These values have no lab check.", "transverse_mean": {"r²SCAN": {"100 T nm": 4.6, "1000 T nm": 87.0}, "PBEsol": {"100 T nm": 4.9, "1000 T nm": 84.0}, "LAK": {"100 T nm": 4.7, "1000 T nm": 100.0}, "HSE06": {"100 T nm": 4.9, "1000 T nm": 110.0}, "r²SCAN with spin–orbit coupling": {"100 T nm": 3.7, "1000 T nm": 81.0}}, "longitudinal_mean": {"r²SCAN": {"100 T nm": 1.5, "1000 T nm": 16.0}, "PBEsol": {"100 T nm": 1.6, "1000 T nm": 16.0}, "LAK": {"100 T nm": 1.6, "1000 T nm": 17.0}, "HSE06": {"100 T nm": 1.8, "1000 T nm": 20.0}, "r²SCAN with spin–orbit coupling": {"100 T nm": 1.2, "1000 T nm": 15.0}}, "in_r²SCAN_at_100_T_nm": {"field along x": {"current along x": 0.63, "current along y": 1.6, "current along z": 7.5}, "field along y": {"current along x": 1.6, "current along y": 0.63, "current along z": 7.5}, "field along z": {"current along x": 4.7, "current along y": 4.7, "current along z": 3.3}}}, "Fermi_surface": {"r²SCAN": {"rho_lambda_1e-16_ohm_m2": {"along a": 14.4, "along c": 90.7, "mean": 20.0}, "mean_speed_1e5_m_s": 6.01, "ballistic_conductance_1e15_S_m2": {"(001)": 0.126, "(100)": 0.431, "(110)": 0.469, "(101)": 0.43, "(111)": 0.468}}, "PBEsol": {"rho_lambda_1e-16_ohm_m2": {"along a": 14.6, "along c": 63.8, "mean": 19.7}, "mean_speed_1e5_m_s": 5.61, "ballistic_conductance_1e15_S_m2": {"(001)": 0.156, "(100)": 0.428, "(110)": 0.468, "(101)": 0.428, "(111)": 0.467}}, "LAK": {"rho_lambda_1e-16_ohm_m2": {"along a": 14.3, "along c": 101.0, "mean": 20.0}, "mean_speed_1e5_m_s": 6.07, "ballistic_conductance_1e15_S_m2": {"(001)": 0.119, "(100)": 0.434, "(110)": 0.471, "(101)": 0.432, "(111)": 0.47}}, "HSE06": {"rho_lambda_1e-16_ohm_m2": {"along a": 14.4, "along c": 111.0, "mean": 20.3}, "mean_speed_1e5_m_s": 6.86, "ballistic_conductance_1e15_S_m2": {"(001)": 0.114, "(100)": 0.43, "(110)": 0.468, "(101)": 0.429, "(111)": 0.467}}, "r²SCAN with spin–orbit coupling": {"rho_lambda_1e-16_ohm_m2": {"along a": 15.2, "along c": 101.0, "mean": 21.2}, "mean_speed_1e5_m_s": 5.78, "ballistic_conductance_1e15_S_m2": {"(001)": 0.113, "(100)": 0.408, "(110)": 0.443, "(101)": 0.406, "(111)": 0.442}}}, "at_0_K": {"Hall_coefficient_1e-10_m3_C": {"r²SCAN": {"equal_mean_free_paths": {"field along a": 1.91, "field along c": 1.84, "mean": 1.88}, "equal_relaxation_times": {"field along a": 1.29, "field along c": -2.38, "mean": 0.069}}}, "largest_change_of_a_component_with_finer_meshes_and_sheets_in_r²SCAN": {"equal_mean_free_paths": {"1e-10_m3_C": 0.17, "percent_of_the_largest_component": 9.1}, "equal_relaxation_times": {"1e-10_m3_C": 0.068, "percent_of_the_largest_component": 2.9}}}, "copper_calculated_likewise": {"Hall_coefficient_at_295_K_1e-10_m3_C": {"with_the_phonons'_scattering": {"r²SCAN": -0.399, "PBEsol": -0.389, "RPBE": -0.477}, "equal_mean_free_paths": {"r²SCAN": -0.357, "PBEsol": -0.358, "LAK": -0.35, "HSE06": -0.375}, "equal_relaxation_times": {"r²SCAN": -0.452, "PBEsol": -0.453, "LAK": -0.444, "HSE06": -0.472}}, "transverse_magnetoresistance_at_100_T_nm_percent": {"r²SCAN": 0.027, "PBEsol": 0.027, "LAK": 0.027, "HSE06": 0.028}}, "structure_in_r²SCAN": {"conventional_cell": {"lengths_A": [4.4953, 4.4953, 41.8977], "angles_deg": [90.0, 90.0, 90.0]}, "primitive_vectors_A": [[-2.2476, 2.2476, 20.9489], [2.2476, -2.2476, 20.9489], [2.2476, 2.2476, -20.9489]], "fractional_sites": [["Ca", 0.056, 0.056, 0.0], ["Ca", 0.944, 0.944, 0.0], ["Ca", 0.1869, 0.1869, 0.0], ["Ca", 0.8131, 0.8131, 0.0], ["Pd", 0.5, 0.0, 0.5], ["Pd", 0.0, 0.5, 0.5], ["Pd", 0.75, 0.25, 0.5], ["Pd", 0.25, 0.75, 0.5], ["Pd", 0.3461, 0.3461, 0.0], ["Pd", 0.6539, 0.6539, 0.0], ["Sb", 0.2841, 0.2841, 0.0], ["Sb", 0.7159, 0.7159, 0.0], ["Sb", 0.4631, 0.4631, 0.0], ["Sb", 0.5369, 0.5369, 0.0], ["Sb", 0.6187, 0.1187, 0.5], ["Sb", 0.1187, 0.6187, 0.5], ["Sb", 0.3813, 0.8813, 0.5], ["Sb", 0.8813, 0.3813, 0.5]]}, "notes_on_the_results": {"doubts": ["In HSE06 the program warned of a possible lower state, with a gap or unpaired spins, though true metals can get that warning too. None was searched for.", "For a field along at least one axis, the Hall coefficient's sign depends on the scattering.", "At 0 K, finer settings move r²SCAN's Hall tensor for equal paths by over 5% of its largest component.", "In r²SCAN its ρλ differs 6.3-fold between directions, so a polycrystal's Hall coefficient can lie far from this mean.", "In r²SCAN and r²SCAN with spin–orbit coupling the Hall tensor's terms change sharply with energy, which our row of energies may not resolve, so at 295 K it may be 10% off or more."]}, "run_times": ["relaxation of the crystal in our DFT code, with no result as it ran out of memory: 1,716 s on 32 vCPUs (Intel Xeon).", "relaxation of the crystal in our DFT code, with no result as it ran out of memory: 1,976 s on 60 vCPUs (Intel Xeon).", "r²SCAN relaxation of the crystal, with a search for lower electronic states, in our DFT code (18 atoms): 259 s on 32 vCPUs (Intel Xeon).", "r²SCAN Fermi sheets at 295 K, with their orbits in a magnetic field, in our DFT code, in which at least one calculation stopped for want of memory: 327 s on 16 vCPUs (AMD EPYC).", "r²SCAN Fermi sheets at 295 K, with their orbits in a magnetic field, in our DFT code (18 atoms): 189 s on 16 vCPUs (Intel Xeon).", "r²SCAN Fermi sheets at 0 K, with their orbits in a magnetic field, in our DFT code, 2 runs (18 atoms): 149 to 1,343 s each on 16 vCPUs (AMD EPYC, Intel Xeon).", "PBEsol Fermi sheets at 295 K, with their orbits in a magnetic field, in our DFT code, in which at least one calculation stopped for want of memory: 966 s on 16 vCPUs (Intel Xeon).", "PBEsol Fermi sheets at 295 K, with their orbits in a magnetic field, in our DFT code (18 atoms): 189 s on 16 vCPUs (AMD EPYC).", "LAK Fermi sheets at 295 K, with their orbits in a magnetic field, in our DFT code, in which at least one calculation stopped for want of memory: 1,015 s on 16 vCPUs (Intel Xeon).", "LAK Fermi sheets at 295 K, with their orbits in a magnetic field, in our DFT code (18 atoms): 239 s on 16 vCPUs (AMD EPYC).", "HSE06 Fermi sheets at 295 K, with their orbits in a magnetic field, in our DFT code, in which at least one calculation stopped for want of memory: 1,704 s on 16 vCPUs (Intel Xeon).", "HSE06 Fermi sheets at 295 K, with their orbits in a magnetic field, in our DFT code (18 atoms): 302 s on 16 vCPUs (Intel Xeon).", "r²SCAN with spin–orbit coupling Fermi sheets at 295 K, with their orbits in a magnetic field, in our DFT code, in which at least one calculation stopped for want of memory, 2 runs: 649 to 839 s each on 16 vCPUs (AMD EPYC, Intel Xeon).", "r²SCAN with spin–orbit coupling Fermi sheets at 295 K, with their orbits in a magnetic field, in our DFT code, in which at least one calculation stopped for want of memory: 374 s on 32 vCPUs (Intel Xeon).", "r²SCAN with spin–orbit coupling Fermi sheets at 295 K, with their orbits in a magnetic field, in our DFT code (18 atoms): 298 s on 32 vCPUs (AMD EPYC).", "r²SCAN Fermi sheets at 295 K, for the sum over their triangles, in our DFT code (18 atoms): 2,434 s on 16 vCPUs (Intel Xeon).", "PBEsol Fermi sheets at 295 K, for the sum over their triangles, in our DFT code, 2 runs (18 atoms): 955 to 5,373 s each on 16 vCPUs (AMD EPYC, Intel Xeon).", "LAK Fermi sheets at 295 K, for the sum over their triangles, in our DFT code, in which at least one calculation stopped for want of memory, 2 runs (18 atoms): 854 to 895 s each on 16 vCPUs (Intel Xeon).", "LAK Fermi sheets at 295 K, for the sum over their triangles, in our DFT code, 2 runs (18 atoms): 2,609 to 4,262 s each on 32 vCPUs (Intel Xeon).", "HSE06 Fermi sheets at 295 K, for the sum over their triangles, in our DFT code, in which at least one calculation stopped for want of memory, 2 runs (18 atoms): 1,114 to 1,968 s each on 16 vCPUs (AMD EPYC, Intel Xeon).", "HSE06 Fermi sheets at 295 K, for the sum over their triangles, in our DFT code, 2 runs (18 atoms): 4,122 to 7,610 s each on 32 vCPUs (AMD EPYC, Intel Xeon).", "Fermi sheets in our DFT code, for the sum over their triangles, with no result as it passed its time limit: 14,404 s on 32 vCPUs (Intel Xeon).", "r²SCAN with spin–orbit coupling Fermi sheets at 295 K, for the sum over their triangles, in our DFT code, in which at least one calculation stopped for want of memory: 548 s on 16 vCPUs (Intel Xeon).", "r²SCAN with spin–orbit coupling Fermi sheets at 295 K, for the sum over their triangles, in our DFT code, in which at least one calculation stopped for want of memory: 228 s on 32 vCPUs (AMD EPYC).", "r²SCAN with spin–orbit coupling Fermi sheets at 295 K, for the sum over their triangles, in our DFT code (18 atoms): 2,922 s on 32 vCPUs (AMD EPYC)."]}